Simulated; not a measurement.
{"formula": "Be2PN3", "space_group": "Cmc2_1", "property": "refractive index and optical absorption", "method": {"name": "r²SCAN by independent particles, moved to HSE06's gap, without excitons, local fields, phonons or spin–orbit coupling", "program": "dft", "known_error": "In our tests on 54 crystals with direct gaps over 1.2 eV, it missed the refractive index measured below the gap by 3% on average, while Abbe numbers were about a quarter too high, and absorption near the edge was often only half the measured."}, "notes": ["The onsets share the error of HSE06's gap. In our tests on 19 crystals other than halides to which it gave over 6 eV, HSE06 missed the measured gap, mostly an edge of absorption, by 0.65 eV on average, and was usually too narrow.", "The remaining notes are on the crystal's structure and ground state.", "The gap in r²SCAN is typically 20 to 30% too narrow, by our tests."], "structure": {"cell": {"a": 8.428, "b": 4.873, "c": 4.564}, "sites": [["Be", "8b", 0.1714, 0.1613, 0], ["P", "4a", 0, 0.3236, 0.484], ["N", "4a", 0, 0.3509, 0.8554], ["N", "8b", 0.16, 0.1733, 0.3794]], "relaxed_in": "r²SCAN", "starting_structure": "a calculated one, made by putting other elements into a structure from the Materials Project or the Crystallography Open Database and relaxing it with the learned potential PET-OMat"}, "values": {"refractive_index_at_long_wavelengths": 2.05, "electronic_permittivity": 4.19, "refractive_index_at_589_nm": 2.07, "refractive_index_at_589_nm_by_polarisation": {"along a": 2.08, "along b": 2.05, "along c": 2.09}, "birefringence_at_long_wavelengths": 0.038, "birefringence_at_589_nm": 0.041, "abbe_number": 60, "onset_of_direct_absorption_at_1_per_μm_eV": 6.98, "onset_above_band_gap_eV": 0.65, "onset_of_direct_absorption_at_10_per_μm_eV": 7.56, "direct_absorption_at_589_nm_per_μm": 0, "efficiency_of_an_ideal_solar_cell_0.5_μm_thick_by_direct_absorption_percent": 0.0}, "ground_state": {"method": "r²SCAN", "program": "dft", "energy_above_hull_meV_per_atom": 0, "magnetic_order": "none"}, "notes_on_the_results": {"notes": ["Every transition is moved up by 0.77 eV, which makes the least direct gap 6.48 eV, as in HSE06. The band gap in HSE06 is 6.33 eV, and without phonons nothing is absorbed between the two.", "The transition across r²SCAN's least direct gap, at Γ, is forbidden or nearly so: its Kane energy 2|p|²/m is under 0.01 eV. The first transition at that point whose mean Kane energy is 1 eV or more lies 1.96 eV higher.", "Direct absorption that is under 1 per μm, but can still matter in a thick piece, begins at the least direct gap of 6.48 eV.", "Some polarisation reaches 1 per μm at 6.93 eV, and at 7.32 eV all of them do, a spread of 0.39 eV. By axis, it is first reached at 6.93 eV along a, 7.26 eV along b and 7.32 eV along c.", "Up to 13 eV, the mean ε₂, smoothed, has peaks of 6.2 at 9.0 eV and 7.6 at 11.0 eV."]}, "run_times": {"this_property": ["HSE06 single point with band energies (12 atoms, 64 k-points, bands at 4 k-points): 13 s on 16 vCPUs (AMD EPYC).", "r²SCAN single point with independent-particle optics, 2 runs (12 atoms, 180 k-points): 4 s (1 k-point for the optics, 20 empty bands) and 73 s (28 empty bands) on 4 vCPUs (AMD EPYC).", "Together these used 8.6 vCPU-minutes."]}}